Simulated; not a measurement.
{"formula": "TaRuGe", "space_group": "Ima2", "property": "Bader charges", "method": {"name": "r²SCAN, with Bader's analysis of the density", "program": "our DFT code", "known_error": "In our tests on over 100 crystals, our DFT code's and VASP's mean charges of an element differed by 0.01 e in the median, and by about 0.3 e at most, in perchlorates, where our DFT code's match a calculation with all the electrons."}, "notes": ["Sites are numbered by element in the order of the structure's list, and are given only where an element's atoms differ by 0.05 e or more.", "A Bader charge is not an oxidation state: in a salt it's usually smaller, and in an alloy it also counts how the atoms share the space.", "Our own script averages the atoms' charges, and gives any maximum of the density on a bond between two like atoms of a non-metal or metalloid to those atoms.", "Electrons between the atoms, as in an electride, count as an atom's unless the density has a maximum there.", "The values leave out spin–orbit coupling."], "values": {"mean_charges_e": {"Ta": 1.3, "Ru": -0.69, "Ge": -0.6}, "charges_of_unlike_sites_e": {"Ta1": 1.29, "Ta2": 1.2, "Ta3": 1.4, "Ge1": -0.24, "Ge2": -0.79}, "mean_basin_volumes_Å3": {"Ta": 14.0, "Ru": 16.5, "Ge": 15.2}}, "structure": {"cell": {"a": 7.471, "b": 11.181, "c": 6.567}, "sites": [["Ta", "4b", 0.25, 0.0023, 0], ["Ta", "4b", 0.25, 0.2365, 0.3401], ["Ta", "4b", 0.25, 0.6909, 0.8858], ["Ru", "4a", 0, 0, 0.3384], ["Ru", "8c", 0.0467, 0.6223, 0.2117], ["Ge", "4b", 0.25, 0.0453, 0.5852], ["Ge", "8c", 0.0069, 0.6669, 0.584]], "relaxed_in": "r²SCAN", "starting_structure": "a calculated one from the Alexandria database"}, "ground_state": {"method": "r²SCAN", "program": "our DFT code", "energy_above_hull_meV_per_atom": 37, "magnetic_order": "none"}, "run_times": {"this_property": ["Our DFT code, r²SCAN single point with Bader charges (18 atoms, 384 k-points): 67 s on 16 vCPUs (Intel Xeon)."]}}